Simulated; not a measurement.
{"formula": "CoCrS3", "space_group": "P2_1/m", "property": "magnetocrystalline anisotropy and orbital moments", "method": {"name": "r²SCAN with spin–orbit coupling, in the projected form, by second variation", "program": "dft", "known_error": "On insulators with first-row d³ or high-spin d⁵ ions in our tests, it missed the measured anisotropy by up to 0.35 meV per magnetic atom. On eight of those in the DFT code, second variation missed by up to 0.13 meV, which was half of that crystal's measured value, and gave the wrong sign for one with a tiny anisotropy. r²SCAN has no unique form for spins that can tilt. On 60 random magnets with small cells, in the DFT code but with older PAW data and coarser k-meshes, the spin–orbit part in its multicollinear form, which we trust less, differed from the projected form's by a median of 21%, and had the other sign for 6. In the projected form, second variation came within 10% of self-consistent runs for 56 of the 58 of those that had both."}, "notes": ["These values belong to the calculated collinear order, which may well not be the real one, and another order would have others.", "The anisotropy is for 0 K, and includes the dipolar energy. We haven't tested the orbital moments against measurements.", "An element's sites are numbered as they come in the structure.", "The remaining notes are on the crystal's structure and ground state.", "r²SCAN can choose the wrong magnetic order, or give one to a crystal that really has none."], "caution": "Some of these results are doubtful; see the notes after them.", "structure": {"cell": {"a": 5.876, "b": 3.365, "c": 8.476, "beta": 103.63}, "sites": [["Co", "2e", 0.2352, 0.25, 0.4884], ["Cr", "2e", 0.3565, 0.25, 0.8368], ["S", "2e", 0.5393, 0.25, 0.3567], ["S", "2e", 0.7367, 0.25, 0.0016], ["S", "2e", 0.9747, 0.25, 0.6422]], "relaxed_in": "r²SCAN", "starting_structure": "a calculated one from the Alexandria database"}, "values": {"anisotropy_constant_MJ_per_m3": 0.022, "anisotropy_energy_meV_per_magnetic_atom": 0.011, "easy_axis": "b", "hard_axis": "[−0.56 0 1]", "direction_is_clear_of_the_known_error": false, "spin_magnetisation_T": 0.43, "orbital_moments_μB": {"spins along b": {"Co": 0.005, "Cr": -0.012}, "spins along [1 0 0.40]": {"Co": 0.005, "Cr": -0.013}}}, "ground_state": {"method": "r²SCAN", "program": "dft", "energy_above_hull_meV_per_atom": 66, "magnetic_order": "ferromagnetic", "kind_of_order_is_decided_in_this_method": false}, "notes_on_the_results": {"notes": ["Spin–orbit coupling is added to the collinear state by second variation. In r²SCAN the spin moments within atomic spheres are Co 0.16, Cr 2.68, S2 −0.10, S3 −0.04 μB. Without spin–orbit coupling, and on a rough k-mesh, the gap is about 0.3 eV.", "The easiest direction comes out as b. Spins along [1 0 0.40] cost 0.0112 meV per magnetic atom more, and along [−0.56 0 1], the hardest, 0.0162. The barrier between the first two is K = 0.0221 MJ/m³, to within about 0.0011 from the k-points and their smearing. K is less than semilocal functionals usually miss by in an insulator, so which direction is easier isn't settled.", "In meV per magnetic atom, the energy along [1 0 0.40] less that along b is made of −0.0129 from spin–orbit coupling in second variation and +0.0241 from the dipolar fields between the atoms (without a sample's shape). Half the change in each element's spin–orbit energy is Co +0.0008, Cr −0.0078, S −0.0059. That splits what two elements cause together equally between them, and would add up to the first part if second order were exact.", "Orbital moments are means over a site's atoms, projected on orthogonalised (Löwdin) atomic orbitals, in second variation, and positive where parallel to the atom's spin.", "The anisotropy field 2|K|/M would be 0.129 T and the hardness 0.39, but no field, magnetic hardness or energy product is given as a value, since K's sign isn't settled.", "The dipolar part is summed over the spin density of the run without spin–orbit coupling. It leaves out each atom's field on itself, taking an atom to be all the points that lie nearest to it. With touching spheres as the atoms, it would be +0.0237 meV per magnetic atom, in place of +0.0241.", "In its projected form, r²SCAN sees the spin density only along the direction that is being tested, so a tilt of the spins away from that direction has no exchange field.", "The finest k-mesh has 768 points, with a smearing of 0.05 eV. The directions are compared by their free energies at that smearing. The PAW data and the cutoff, of 561 eV, are the defaults of the DFT code.", "The remaining notes are on the crystal's structure and ground state.", "The magnetic order is undecided, since the lowest states are too close to rank with confidence.", "The gap depends on the order: in r²SCAN and on the same k-points, another state, with opposed spins and no net moment, has a gap that is 0.27 eV wider.", "Calculated moments can open a gap as narrow as this crystal's in one that is really a metal, as r²SCAN's do in TaSe₂, though a real gap may also be wider."]}, "run_times": {"this_property": ["r²SCAN single point (10 atoms, 96 k-points, spin-polarised): 17 s on 4 vCPUs (Intel Xeon).", "NumPy and SciPy, dipolar sum over the spin density: 6 s on 4 vCPUs (Intel Xeon).", "r²SCAN single point with force-theorem magnetic anisotropy, continued from the converged state (10 atoms, 96 k-points, 768-point k-mesh for the non-self-consistent bands, spin-polarised): 2.1 min on 4 vCPUs (Intel Xeon).", "Together these used 10 vCPU-minutes."]}}